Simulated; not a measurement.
{"formula": "Na2Mg3SnAs4", "space_group": "Cm", "property": "spin–orbit splittings at the band edges", "method": {"name": "r²SCAN with spin–orbit coupling", "program": "dft", "known_error": "In our tests on 11 semiconductors with no atom heavier than tellurium, r²SCAN's split-off energies were typically 5% under the measured ones (in Carrier and Wei, arXiv:cond-mat/0403409), while its gaps are usually too narrow, and its spin splittings have had only one test against measurement (Sakano et al., arXiv:1205.3005)."}, "notes": ["The bands, and so the gap, were made self-consistent with spin–orbit coupling, with no atom moved.", "Coordinates of k are in the reciprocal axes of the conventional cell.", "The remaining notes are on the crystal's structure and ground state.", "The ground state's two gaps alone don't show whether spin–orbit coupling has inverted the bands."], "caution": "Some of these results are doubtful; see the notes after them.", "values": {"r²SCAN_gap_without_the_coupling_eV": 0.09, "r²SCAN_gap_with_the_coupling_eV": 0.07, "valence_top_at": "near k = (0.13, 0, −0.13)", "conduction_bottom_at": "near k = (0.01, 0.01, 0)", "valence_spin_splitting_meV": 9, "conduction_spin_splitting_meV": 36, "conduction_spin_splitting_coefficient_α_eV_Å": 1.3}, "structure": {"cell": {"a": 16.443, "b": 4.339, "c": 7.544, "beta": 117.13}, "sites": [["Na", "2a", 0, 0, 0], ["Na", "2a", 0.4915, 0, 0.4863], ["Mg", "2a", 0.1606, 0, 0.8122], ["Mg", "2a", 0.2936, 0, 0.6114], ["Mg", "2a", 0.6608, 0, 0.3359], ["Sn", "2a", 0.8018, 0, 0.1446], ["As", "2a", 0.1118, 0, 0.44], ["As", "2a", 0.3585, 0, 0.0164], ["As", "2a", 0.6218, 0, 0.9543], ["As", "2a", 0.8609, 0, 0.5289]], "relaxed_in": "r²SCAN+rVV10", "starting_structure": "a calculated one, made by putting other elements into a structure from the Materials Project or the Crystallography Open Database and relaxing it with the learned potential PET-OMat"}, "ground_state": {"method": "r²SCAN+rVV10", "program": "dft", "energy_above_hull_meV_per_atom": 0, "magnetic_order": "none"}, "notes_on_the_results": {"notes": ["r²SCAN's gap with the coupling, 0.07 eV, is well under HSE06's with spin–orbit coupling, 0.23, which can make the spin splittings many times too large.", "Without the coupling, neither edge is a threefold level that lies clear of the other bands, so no split-off energy is given.", "Spins at the valence edge: the band's two branches lie 8.6 meV apart. The edge lies 0.104 Å⁻¹ from Γ, where time reversal makes them meet, and 13 meV higher than the band there. That is more than the splitting, so the edge has been moved by something else, and no linear coefficient describes it. Close to Γ the band's branches part by 2αk, with α of 0.92 eV Å along [0 1 0], 0.66 roughly along [0 0 1], and next to nothing at right angles to both, which doesn't count as the edge's.", "Spins at the conduction edge: the band's two branches lie 36 meV apart. The edge lies 0.016 Å⁻¹ from Γ, where time reversal makes them meet, and 12 meV lower than the band there. Near Γ they part by 2αk, with a linear coefficient α of 1.30 eV Å along [0 1 0], 0.70 roughly along [0 0 1], and next to nothing at right angles to both. The spins circle round the point at right angles to k, in Rashba's pattern. Their component along any one axis makes up at most 84% of their squared length, with each direction of k weighted by its splitting squared. But the spin–orbit field that splits the branches keeps less to one axis than the spins do, since they follow it more fully along some axes than along others. The field's share, which is the largest α² over the sum of α² along α's three principal axes, is 78%, and counts as the overall share. Rashba's pattern makes up 86% of the spins' squared length, with the same weights.", "The remaining notes are on the crystal's structure and ground state.", "In r²SCAN+rVV10, a gap as narrow as this crystal's is often half the real one, or less."]}, "run_times": {"this_property": ["r²SCAN single point, 2 runs (10 atoms): 18 s (48 k-points) and 39 s (160 k-points) on 4 vCPUs (Intel Xeon).", "r²SCAN single point with band energies (10 atoms, 96 k-points, bands at 157 k-points): 12 s on 16 vCPUs (Intel Xeon).", "r²SCAN single point with band energies, 2 runs (10 atoms, 96 k-points): 23 s (bands at 15 k-points) and 36 s (bands at 38 k-points) on 4 vCPUs (Intel Xeon).", "r²SCAN+SOC single point with band energies (10 atoms, 60 k-points, with a search for the band edges over many further k-points): 45 s on 16 vCPUs (Intel Xeon).", "Together these used 23 vCPU-minutes."]}}